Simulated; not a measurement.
{"formula": "Ru3IrO8", "space_group": "Immm", "property": "vacancy", "of": {"defect": "O vacancy", "site": ["O", "8n", 0.2496, 0.1941, 0], "charge": 0}, "method": {"name": "r²SCAN supercell, relaxed in a fixed cell", "program": "dft", "known_error": "In 25 pure metals the vacancy's energy was 0.3 eV from the measured one on average and up to 1.1 eV off, and O's in twelve oxides 0.8 eV and up to 1.9; no alloy or metallic compound was checked, and of magnetic compounds only two oxides, whose O vacancies were 0.3 and 0.9 eV too high."}, "notes": ["It is in a ferrimagnetic supercell of 96 atoms that repeats every 10.9 Å.", "In the compound the chemical potential of O is at most its element's, and wherever it is lower, the vacancy costs less by as much.", "An element's sites are numbered in the order in which the structure lists them.", "The values leave out spin–orbit coupling.", "The remaining notes are on the crystal's structure and ground state.", "Without a U, r²SCAN can turn an insulating oxide or halide with moments into a metal.", "The magnetic orders were compared without spin–orbit coupling, which is strong on Ru, and can change which is lowest.", "r²SCAN can give a metal moments that are too large, or that the real one lacks, and can choose the wrong order."], "structure": {"cell": {"a": 6.259, "b": 6.347, "c": 6.341}, "sites": [["Ru", "2a", 0, 0, 0], ["Ru", "4f", 0.2507, 0.5, 0], ["Ir", "2b", 0, 0.5, 0.5], ["O", "4i", 0, 0, 0.3058], ["O", "4j", 0.5, 0, 0.3061], ["O", "8n", 0.2496, 0.1941, 0]], "relaxed_in": "r²SCAN", "starting_structure": "an ordered model of a disordered alloy, made by putting other elements into a structure from the Materials Project or the Crystallography Open Database and relaxing it with the learned potential PET-OMat"}, "values": {"formation_energy_with_its_atom_put_in_its_element_eV": 3.92, "the_same_with_no_atom_moved_eV": 4.13, "element_as": "O₂ molecules", "change_of_net_moment_muB": -0.2}, "ground_state": {"method": "r²SCAN", "program": "dft", "energy_above_hull_meV_per_atom": 0, "magnetic_order": "ferrimagnetic"}, "notes_on_the_results": {"notes": ["Of the sites that DFT relaxed, the cheapest is O3.", "Relaxing moves the nearest atoms: 2 Ru by 0.04 Å inwards on average; 1 Ir by 0.11 Å inwards.", "A learned potential (PET-OMat) gave DFT its first guesses, and found no other low minimum by pushing the atoms around this vacancy. Also relaxed: O1, 0.12 eV higher (its largest move is Ru's 0.05 Å); O2, 0.14 eV higher (its largest move is Ir's 0.16 Å)."]}, "run_times": {"this_property": ["The learned potential PET-OMat, relaxations of a supercell with a vacancy (95 atoms, 3 defect positions): 82 s on 16 vCPUs (AMD EPYC).", "r²SCAN relaxation in a fixed cell, 4 runs (3×3×3 k-mesh, spin-polarised): from 4.3 min (96 atoms, 6 steps) to 7.3 min (95 atoms, 6 steps) on 16 vCPUs (AMD EPYC), summing to 25 min.", "r²SCAN single point, 2 runs (12 atoms, spin-polarised): 31 s (6×6×6 k-mesh) and 89 s (1,536 k-points) on 4 vCPUs (Intel Xeon).", "r²SCAN single point, 2 runs (95 atoms, 3×3×3 k-mesh, spin-polarised): 1.7 to 2.2 min each on 16 vCPUs (AMD EPYC).", "r²SCAN single point (95 atoms, 3×3×3 k-mesh, spin-polarised): 8 s on one H100 GPU.", "r²SCAN single point, 3 runs (95 atoms, 192 k-points, spin-polarised): 6.3 to 9.4 min each on 32 vCPUs (AMD EPYC), summing to 23 min.", "Together these used 20 vCPU-hours and 8 s of an H100.", "Its runs, timed or not, include those on the perfect crystal, but not any shared ones behind its element's energy."]}}